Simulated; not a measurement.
{"formula": "FeNbSe2", "space_group": "P2_1/c", "property": "Bader charges", "method": {"name": "r²SCAN+rVV10, with Bader's analysis of the density", "program": "our DFT code", "known_error": "In our tests on over 100 crystals, our DFT code's and VASP's mean charges of an element differed by 0.01 e in the median, and by about 0.3 e at most, in perchlorates, where our DFT code's match a calculation with all the electrons."}, "notes": ["A Bader charge is not an oxidation state: in a salt it's usually smaller, and in an alloy it also counts how the atoms share the space.", "Our own script averages the atoms' charges, and gives any maximum of the density on a bond between two like atoms of a non-metal or metalloid to those atoms.", "Electrons between the atoms, as in an electride, count as an atom's unless the density has a maximum there.", "The remaining notes are on the crystal's structure and ground state.", "r²SCAN+rVV10 can give a metal moments that are too large, or that the real one lacks, and can choose the wrong order.", "r²SCAN puts the magnetic metals Cr, Fe and Co too low in energy beside many of their compounds, so this crystal's energy above the hull may be too high."], "caution": "The crystal's structure or ground state is in some doubt; see the notes after the results.", "structure": {"cell": {"a": 7.555, "b": 6.139, "c": 7.927, "beta": 118.05}, "sites": [["Fe", "4e", 0.1239, 0.1375, 0.0667], ["Nb", "4e", 0.0298, 0.533, 0.8295], ["Se", "4e", 0.2226, 0.7511, 0.6498], ["Se", "4e", 0.3089, 0.2368, 0.8975]], "relaxed_in": "r²SCAN+rVV10", "starting_structure": "a calculated one from the Alexandria database"}, "values": {"mean_charges_e": {"Fe": 0.35, "Nb": 1.24, "Se": -0.79}, "mean_basin_volumes_Å3": {"Fe": 11.8, "Nb": 14.3, "Se": 27.5}}, "ground_state": {"method": "r²SCAN+rVV10", "program": "our DFT code", "energy_above_hull_meV_per_atom": 152, "magnetic_order": "antiferromagnetic", "kind_of_order_is_decided_in_this_method": false}, "notes_on_the_results": {"notes": ["The remaining notes are on the crystal's structure and ground state.", "The magnetic order is undecided, since the lowest states are too close to rank with confidence.", "The ground state's bands, in r²SCAN+rVV10, touch or overlap only slightly, and that functional can close a real gap."]}, "run_times": {"this_property": ["Our DFT code, r²SCAN+rVV10 single point with Bader charges (32 atoms, 168 k-points, spin-polarised): 3.2 min on 16 vCPUs (AMD EPYC)."]}}